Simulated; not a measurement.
{"reaction": "SbH2(OEt) → SbH3 + MeCHO", "what": "β-Hydride elimination from OEt in ethoxodihydridoantimony, in the gas", "ligands": {"OEt": "ethoxo"}, "about": "Each species is calculated as one uncharged molecule in vacuum, in its lowest form found, whatever its form in a real solid, liquid or vapour. Molecules are chosen to fill series, and some have never been made.", "series": ["β-Hydride elimination from OEt in MH2(OEt), in the gas", "β-Hydride elimination from X in SbH2X, in the gas"], "method": {"program": "Our DFT code, in Gaussian basis sets, with all electrons and scalar relativity (X2C).", "structures": "Shapes, conformers and spins were searched with the learned potential OrbMol-v2. The lowest few of each spin were then relaxed in PBE0-D3(BJ), which also gave the harmonic vibrations. That used x2c-TZVPPall on C and H, and the energies' basis on other atoms.", "energies": "Single points on those structures, each with a search for lower electronic states, in x2c-TZVPPall (quadruple zeta from K on) with added diffuse functions, and with no counterpoise correction. Open shells are unrestricted, and so is a singlet where that lowers it. Each species has the spin that is lowest in ωB97M-V, which is the main method. ωB97M(2) is a double hybrid.", "CCSD(T)": "On restricted Hartree–Fock orbitals, in x2c-TZVPPall, plus MP2's change on going to x2c-QZVPPall with added diffuse functions. Hf to Hg instead have cc-pwCVTZ-PP and cc-pwCVQZ-PP, with core potentials. The valence is correlated, with any shells just under it, and the rest is frozen. It isn't extrapolated to a complete basis.", "ωB97M-V in PySCF": "A repeat in a second code, PySCF, on the same structures, in def2-TZVPPD, which has core potentials beyond Kr and otherwise no relativity.", "thermal_terms": "An ideal gas at 1 bar, of rigid rotors with PBE0-D3(BJ)'s unscaled harmonic vibrations. The entropy of modes under about 100 cm⁻¹ is damped by Grimme's formula. Only one conformer counts, so entropies and free energies of floppy molecules are rough. All the methods share these terms, and the spin–orbit shift.", "charges_and_bond_orders": "Intrinsic charges and spin populations come from our DFT code's own form of intrinsic atomic orbitals, and bond orders are Wiberg–Mayer indices in similar orbitals.", "spin_orbit_coupling": "Its shift is that of self-consistent two-component PBE0, in a triple-zeta basis with spin–orbit core potentials on heavy atoms. A light degenerate radical has its first-order lowering instead, and a free F, Cl or Br atom has its hydride's shift plus that lowering (an atom's from our DFT code's built-in PBE atom)."}, "check_against_measurements": "This kind of step is unchecked, as the check had no such case. On 16 measured enthalpies of reductive elimination (of H2, CH4, SiH4 or a halogen, mostly from groups 13 and 14), ωB97M-V is off by a mean of 11 kJ/mol (3.7%), and passes the marks that were set beforehand.", "check_of_the_search": "Of 139 random reactions that were searched again, with 2.5 times the effort and other random starts, 0 of 263 species and 2 of 32 saddles came out over 4 kJ/mol lower. The largest fall in a barrier was 41 kJ/mol (13%). The reaction enthalpies moved by a mean of 0.1 kJ/mol (0.04%). That leaves out 1 whose repeat hadn't ended.", "products_less_reactants": {"enthalpy_at_298_K_kJ_per_mol": {"ωB97M-V": 63.5, "PBE0-D3(BJ)": 67.1, "r²SCAN-D4": 66.1, "ωB97M(2)": 65.8, "CCSD(T)": 64.2, "ωB97M-V in PySCF": 62.1}, "agreement": "The 6 values agree on its sign. They span 5 kJ/mol, or 8% of ωB97M-V's.", "its_parts_kJ_per_mol": {"ωB97M-V electronic energy": 82.9, "spin–orbit shift": -0.2, "PBE0-D3(BJ) zero-point energy": -23.2, "heating to 298 K": 3.9}, "PBE0-D3(BJ)_entropy_at_298_K_J_per_mol_K": 158, "ωB97M-V_Gibbs_energy_at_1_bar_kJ_per_mol": {"298 K": 16, "500 K": -16, "700 K": -48}, "D3(BJ)_dispersion's_part_of_PBE0's_value_kJ_per_mol": 7.6}, "barrier": {"path": "One step, in the reactant's spin, in which a hydrogen moves from the ligand's β carbon to the centre, through a four-membered ring. No other mechanism was searched, and one may be faster.", "search": "It's the lowest found in 16 tries with the learned potential OrbMol-v2, refined in PBE0-D3(BJ). It was followed downhill to both sides in PBE0-D3(BJ) too.", "check_against_measurements": "This reaction counts as unchecked, as the check had too few cases like it. A check on 9 measured activation energies (of β-hydride elimination from alkyls of B, Al and Ga, and of the decay of SiH4, Si2H6 and GeH4) missed its marks, as only 5 gave a saddle in PBE0. With ωB97M-V added for such saddles, 9 of the same cases give one, and ωB97M-V is off by a mean of 10 kJ/mol (6.3%), and most on Si2H6, whose saddle lies under its products. Its changes between like molecules are 83% off, and too few are clear for a verdict.", "from_the_separate_reactants_to_the_saddle_without_tunnelling": {"enthalpy_at_298_K_kJ_per_mol": {"ωB97M-V": 225.4, "PBE0-D3(BJ)": 212.8, "r²SCAN-D4": 208.4, "ωB97M(2)": 230.1, "CCSD(T)": 229.4, "ωB97M-V in PySCF": 224.7}, "agreement": "The 6 values agree on its sign. They span 22 kJ/mol, or 10% of ωB97M-V's.", "its_parts_kJ_per_mol": {"ωB97M-V electronic energy": 242.3, "spin–orbit shift": -0.2, "PBE0-D3(BJ) zero-point energy": -15.7, "heating to 298 K": -1.0}, "PBE0-D3(BJ)_entropy_at_298_K_J_per_mol_K": -1, "ωB97M-V_Gibbs_energy_at_1_bar_kJ_per_mol": {"298 K": 226, "500 K": 225, "700 K": 225}, "D3(BJ)_dispersion's_part_of_PBE0's_value_kJ_per_mol": -0.9}, "saddle_in_PBE0-D3(BJ)": {"imaginary_wavenumber_cm⁻¹": 895, "breaking": [{"bond": "C–H", "length_Å": 1.385, "order": 0.45}, {"bond": "Sb–O", "length_Å": 2.311, "order": 0.2}], "forming": [{"bond": "Sb–H", "length_Å": 1.89, "order": 0.37}], "moving_hydrogen's_intrinsic_charge_e": -0.05, "centre's_intrinsic_charge_e": 0.75, "atoms_Å": "Sb 0.000 0.000 0.000; H 1.145 -1.232 -0.550; H 0.742 1.041 -1.136; C -3.349 -0.829 -1.464; C -2.030 -0.108 -1.537; O -1.886 1.004 -0.881; H -3.685 -0.915 -0.432; H -3.312 -1.812 -1.936; H -4.070 -0.208 -2.005; H -1.560 -0.184 -2.534; H -1.228 -1.074 -0.953"}}, "rates": {"method": "Transition-state theory for this one path, with no tunnelling or recrossing. It's capped where the step or its reverse would outrun the collisions of hard spheres 5 Å across. It's the forward rate alone, in the high-pressure limit, so a small molecule at a reactor's pressure can be far slower, and a surface far faster. The rates aren't checked against measurements, and an error of 10 kJ/mol changes one 8-fold at 300 °C. The methods share their entropies, whose error can be tenfold too, and isn't in the spread.", "200 °C": {"log10_of_the_rate_per_s": {"ωB97M-V": -11.9, "PBE0-D3(BJ)": -10.5, "r²SCAN-D4": -10.0, "ωB97M(2)": -12.4, "CCSD(T)": -12.3}, "spread_across_methods_in_powers_of_ten": 2.4, "in_ωB97M-V": {"set_by": "the saddle", "ΔH_kJ_per_mol": 225, "log10_of_the_prefactor_of_exp(−ΔH/RT)_per_s": 13.0}}, "300 °C": {"log10_of_the_rate_per_s": {"ωB97M-V": -7.4, "PBE0-D3(BJ)": -6.3, "r²SCAN-D4": -5.9, "ωB97M(2)": -7.8, "CCSD(T)": -7.8}, "spread_across_methods_in_powers_of_ten": 2.0, "in_ωB97M-V": {"set_by": "the saddle", "ΔH_kJ_per_mol": 225, "log10_of_the_prefactor_of_exp(−ΔH/RT)_per_s": 13.1}}, "400 °C": {"log10_of_the_rate_per_s": {"ωB97M-V": -4.3, "PBE0-D3(BJ)": -3.3, "r²SCAN-D4": -3.0, "ωB97M(2)": -4.6, "CCSD(T)": -4.6}, "spread_across_methods_in_powers_of_ten": 1.7, "in_ωB97M-V": {"set_by": "the saddle", "ΔH_kJ_per_mol": 225, "log10_of_the_prefactor_of_exp(−ΔH/RT)_per_s": 13.2}}}, "species": [{"species": "SbH2(OEt)", "name": "ethoxodihydridoantimony", "formula": "C2H7OSb", "spin": "singlet", "starts_relaxed": {"by the learned potential": 32, "by DFT, until clearly higher": 2}, "in_PBE0-D3(BJ)": {"bonds_to_the_centre": [{"ligand": "H", "count": 2, "distances_Å": {"Sb–H": 1.724}, "bond_order": 0.94, "relaxed_force_constant_N_per_m": 213, "ligand's_intrinsic_charge_e": -0.13}, {"ligand": "OEt", "count": 1, "distances_Å": {"Sb–O": 1.959}, "bond_order": 0.78, "relaxed_force_constant_N_per_m": 317, "ligand's_intrinsic_charge_e": -0.46}], "angles_degrees": {"H–Sb–H": [89], "H–Sb–O": [96]}, "centre's_charge_e": {"intrinsic": 0.72, "Bader": 1.32}, "dipole_moment_D": 0.95, "highest_filled_level_eV": -7.61, "orbital_gap_eV": 6.52, "zero_point_energy_kJ_per_mol": 219.2, "entropy_at_298_K_J_per_mol_K": 337, "strongest_harmonic_infrared_bands_[cm⁻¹,km/mol]": [[616, 84], [1099, 90], [1134, 104], [1907, 380], [3134, 44]], "atoms_Å": "Sb 0.000 0.000 0.000; H 1.072 -1.036 -0.867; H -0.729 0.465 -1.491; C -2.708 -3.268 -0.020; C -1.708 -2.293 -0.590; O -1.311 -1.393 0.424; H -2.267 -3.828 0.806; H -3.030 -3.975 -0.787; H -3.586 -2.740 0.355; H -2.149 -1.742 -1.433; H -0.833 -2.830 -0.984"}}, {"species": "SbH3", "name": "antimony trihydride", "formula": "H3Sb", "spin": "singlet", "starts_relaxed": {"by the learned potential": 16, "by DFT, until clearly higher": 3}, "in_PBE0-D3(BJ)": {"bonds_to_the_centre": [{"ligand": "H", "count": 3, "distances_Å": {"Sb–H": 1.708}, "bond_order": 0.99, "relaxed_force_constant_N_per_m": 228, "ligand's_intrinsic_charge_e": -0.09}], "angles_degrees": {"H–Sb–H": [92]}, "centre's_charge_e": {"intrinsic": 0.26, "Bader": 0.97}, "dipole_moment_D": 0.26, "highest_filled_level_eV": -7.52, "orbital_gap_eV": 7.17, "zero_point_energy_kJ_per_mol": 50.2, "entropy_at_298_K_J_per_mol_K": 233, "strongest_harmonic_infrared_bands_[cm⁻¹,km/mol]": [[799, 57], [842, 38], [1971, 459]], "atoms_Å": "Sb 0.000 0.000 0.000; H 1.153 -0.791 -0.980; H -1.027 0.261 -1.340; H -0.774 -1.479 0.363"}}, {"species": "MeCHO", "name": "acetaldehyde", "formula": "C2H4O", "smiles": "CC=O", "spin": "singlet"}], "run_times": ["search over shapes, conformers and spins, with the learned potential OrbMol-v2, 3 runs (4 to 11 atoms): 18 to 61 s each on 4 vCPUs (AMD EPYC).", "PBE0-D3(BJ) relaxations and vibrations, in our DFT code, 3 runs (4 to 11 atoms): 23 to 140 s each on 4 vCPUs (AMD EPYC).", "single points in four functionals, with PBE0's charges and bond orders, in our DFT code, 4 runs (4 to 11 atoms): 18 to 99 s each on 4 vCPUs (AMD EPYC).", "PBE0 single points without and with spin–orbit coupling, in our DFT code, 4 runs (4 to 11 atoms): 4 to 11 s each on 4 vCPUs (AMD EPYC).", "CCSD(T) in a triple-zeta basis, and MP2 in a quadruple-zeta one, in our DFT code, 2 runs (11 atoms): 19 to 37 s each on 16 vCPUs (AMD EPYC).", "CCSD(T) in a triple-zeta basis, and MP2 in a quadruple-zeta one, in our DFT code, 2 runs (4 to 7 atoms): 7 to 10 s each on 4 vCPUs (AMD EPYC).", "search for the saddle point, with the learned potential OrbMol-v2 (11 atoms): 111 s on 4 vCPUs (AMD EPYC).", "PBE0-D3(BJ) saddle search and vibrations, in our DFT code (11 atoms): 218 s on 4 vCPUs (AMD EPYC)."]}